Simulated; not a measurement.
{"formula": "InGa3N4", "space_group": "P-43m", "property": "point defect", "of": {"defect": "N on Ga's site"}, "method": {"name": "HSE06 supercell at one k-point, with the atoms held where r²SCAN left them after a search in PBEsol, and corrected for its size", "program": "VASP 6.6.1, with our DFT code for the band gap and the permittivities, and pydefect 0.10.1 for the correction", "known_error": "This sort of defect wasn't checked systematically, but donors' levels deeper than 0.1 eV were 0.3 eV from measured ones on average, and anion vacancies' 0.5 eV."}, "notes": ["Only the nearest neighbours are listed, so longer bonds may be left out.", "The remaining notes are on the crystal's structure and ground state.", "The gap in r²SCAN is typically 20 to 30% too narrow, by our tests."], "caution": "Some of these results are doubtful; see the notes after them.", "values": {"host_band_gap_eV": 2.14, "stable_charges": null, "transition_levels": [{"charges": "+2/0", "above_valence_band_eV": 0.9, "below_conduction_band_eV": 1.24}, {"charges": "0/-1", "above_valence_band_eV": 1.99, "below_conduction_band_eV": 0.15}]}, "structure": {"cell": {"a": 4.623}, "sites": [["In", "1a", 0, 0, 0], ["Ga", "3c", 0, 0.5, 0.5], ["N", "4e", 0.2645, 0.2645, 0.2645]], "relaxed_in": "r²SCAN", "starting_structure": "a calculated one from the Alexandria database"}, "ground_state": {"method": "r²SCAN", "program": "our DFT code", "energy_above_hull_meV_per_atom": 55, "magnetic_order": "none"}, "notes_on_the_results": {"notes": ["Charges from +2 to −2 were calculated, in a supercell of 72 atoms whose images lie 10.3 Å apart. There, at one mean-value k-point, away from Γ, VASP relaxed 20 defect structures with PBEsol, and then, with r²SCAN, the best at each charge that the defect held. A relaxation stops, often at its first step in the second functional, once it is predicted to gain under 4 meV more in the first or 8 meV in the second, and that gain is counted. One that runs out of steps may have up to 50 meV left. The size correction (after Kumagai and Oba) uses a static permittivity of 11.0.", "VASP then ran HSE06 on four of the defect's structures and on the perfect cell, with the atoms held. Those are the states that were stable in r²SCAN or might become so, and the hybrid hasn't tested any other charge. The valence-band top is the perfect cell's highest level, moved by r²SCAN's step from its k-point to the true top, and the gap of 2.1 eV is HSE06's by our DFT code.", "The study in r²SCAN has these doubts. A separate search, for the crystal's doping limits, found this defect lower, with a formation energy at the valence-band top of 4.13 eV at a charge of +3. So which charges are stable isn't settled, nor is any level or energy that this undercuts. The hybrid ran only on its structures, so a level beside a charge of +3 isn't settled here either.", "As the Fermi level rises through the gap, the defect's charge seems to go from +2 to 0, then −1. (+2/0) lies 0.90 eV above the valence-band top and 1.24 eV below the conduction-band bottom. It takes more than one electron at once, but there the charge +1 lies 0.05 eV higher, so near that a negative U isn't shown. (0/−1) lies 1.99 eV above the valence-band top and 0.15 eV below the conduction-band bottom.", "Counting from the valence-band top, the study from r²SCAN's energies, in the same gap, has (+2/0) at 0.92 eV; (0/−1) at 1.97 eV.", "At a charge of +2, it has 3 N at 1.41 Å, where Ga had 4 N at 1.97 Å (of which 1 N is now 2.62 Å away), and lies 0.5 Å off the site. At a charge of 0, it has 2 N at 1.35 Å, where Ga had 4 N at 1.97 Å (of which 2 N are now 2.71 to 3.14 Å away), and lies 1.1 Å off the site. At a charge of −1, with one unpaired electron and 68% of the atoms' spin on one N, it has 2 N at 1.43 Å, where Ga had 4 N at 1.97 Å (of which 2 N are now 2.79 to 3.03 Å away), and lies 1.0 Å off the site.", "At a charge of 0, HSE06 leaves a force of 1.5 eV/Å, net of any in the perfect cell, on an atom, so that state might gain up to some tenths of an eV by relaxing."]}, "run_times": {"this_property": ["Our DFT code, r²SCAN single point (8 atoms, 5×5×5 k-mesh): 5 s on 4 vCPUs (Intel Xeon Platinum 8375C).", "Our DFT code, HSE06 single point (8 atoms, 128 k-points): 11 s on 16 vCPUs (AMD EPYC).", "Our DFT code, r²SCAN single point with band energies (8 atoms, 256 k-points, bands at 4 k-points): 3 s on 4 vCPUs (Intel Xeon 6975P-C).", "Our DFT code, r²SCAN DFPT Γ-point phonons, permittivity and Born charges with their ground state (8 atoms, 256 k-points, further k-points of its own for the field's response): 55 s on 4 vCPUs (Intel Xeon 6975P-C).", "pydefect, finite-size charge corrections, 22 runs: 2 to 3 s each on 4 vCPUs (AMD EPYC), summing to 46 s.", "Its runs, timed or not, include those on the perfect crystal, and the semilocal search for the defect's structures."]}}